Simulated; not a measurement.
{"formula": "CaZnSi2O6", "space_group": "C2/c", "property": "point defect", "of": {"defect": "Ca vacancy"}, "method": {"name": "r²SCAN supercell at one k-point, searched from several starting structures in PBEsol, corrected for its size, and set against HSE06's band edges", "program": "VASP 6.6.1, with our DFT code for the band edges and the permittivity, and pydefect 0.10.1 for the correction", "known_error": "This sort of defect wasn't checked systematically, but donors' levels deeper than 0.1 eV were 0.4 eV from measured ones on average, and anion vacancies' 0.6 eV, and localised holes were up to 0.8 eV too deep; formation energies were 0.5 eV off for Schottky and Frenkel pairs, nearly all in halides, and a like calculation of neutral oxygen vacancies was 0.8 eV off."}, "notes": ["Charges from +2 to −2 were calculated, in a supercell of 80 atoms whose images lie 9.8 Å apart. There, at one mean-value k-point, away from Γ, VASP relaxed 38 defect structures with PBEsol, and then, with r²SCAN, the best at each charge that the defect held. A relaxation stops, often at its first step in the second functional, once it is predicted to gain under 4 meV more in the first or 8 meV in the second, and that gain is counted. One that runs out of steps may have up to 50 meV left. The size correction (after Kumagai and Oba) uses a static permittivity of 8.1 to 10.8 by axis.", "At a charge of 0 or above, the vacancy's holes can bond the anions around it in many ways. So further starting structures brought those anions together, or moved one towards the empty site. The most promising new structures, if any, were also relaxed in r²SCAN, and count where it finds them clearly lower. A still lower one isn't ruled out.", "The remaining notes are on the crystal's structure and ground state.", "The gap in r²SCAN is typically 20 to 30% too narrow, by our tests."], "caution": "Some of these results are doubtful; see the notes after them.", "values": {"host_band_gap_eV": 6.17, "stable_charges": [0, -1, -2], "further_charges_may_be_stable": true, "transition_levels": [{"charges": "0/-1", "above_valence_band_eV": null, "below_conduction_band_eV": null}, {"charges": "-1/-2", "above_valence_band_eV": 1.86, "below_conduction_band_eV": 4.31, "kind": "hole localised at the defect"}], "formation_energy_with_fermi_level_at_valence_band_top_eV": {"+2": null, "0": null, "-1": 4.89, "-2": 6.76}, "formation_energy_with_fermi_level_in_mid_gap_eV": 0.58, "growth_for_these_energies": {"favours_the_defect": "most", "chemical_potentials_from_elements_at_0_K_eV": {"Ca": -6.22}, "in_equilibrium_with": ["the phases into which the crystal would decompose, in its place", "O₂ gas at 1000 K and 1 bar", "solid SiO₂ from the Materials Project", "solid CaSiO₃ from the Materials Project"]}, "opposite_growth": {"chemical_potentials_from_elements_at_0_K_eV": {"Ca": -3.93}, "in_equilibrium_with": ["the phases into which the crystal would decompose, in its place", "elemental Zn", "solid SiO₂ from the Materials Project", "solid CaSiO₃ from the Materials Project", "solid Zn₂SiO₄ from the Materials Project"], "adds_to_formation_energy_eV": 2.29}, "unpaired_electrons": {"-1": 1, "-2": 0}, "capture_of_a_carrier": {"charge_before": -1, "captures": "electron", "zero_phonon_line_eV": 4.31, "relaxation_energy_eV": 1.46, "mean_phonon_energy_meV": 79, "huang_rhys_factor": 18.6, "classical_barrier_to_nonradiative_capture_eV": 1.39, "emission_peak_if_radiative_eV": 2.85, "emission_width_at_300_K_eV": 0.84}}, "structure": {"cell": {"a": 9.815, "b": 8.95, "c": 5.256, "beta": 105.93}, "sites": [["Ca", "4e", 0, 0.2009, 0.25], ["Zn", "4e", 0, 0.5943, 0.25], ["Si", "8f", 0.2136, 0.0927, 0.7699], ["O", "8f", 0.1164, 0.4111, 0.1439], ["O", "8f", 0.1396, 0.2492, 0.6775], ["O", "8f", 0.1499, 0.0186, 0.005]], "relaxed_in": "r²SCAN", "starting_structure": "a measured one from the Crystallography Open Database"}, "ground_state": {"method": "r²SCAN", "program": "our DFT code", "energy_above_hull_meV_per_atom": 10, "magnetic_order": "none"}, "notes_on_the_results": {"notes": ["Aligned by the mean electrostatic potential, HSE06's valence-band top lies 0.92 eV below r²SCAN's, and its conduction-band bottom 0.29 eV above r²SCAN's, whose gap is 4.97 eV with the supercell's settings. Unless it is said below, a deep level stays put while those edges move, so its depth changes by that edge's shift.", "The level (0/−1) isn't given: a further hole may well be held like the one before it, but this method can't show how deeply. At the level (−1/−2) the hole is localised on a single O (one with 1 Si and 1 Zn neighbours). Its energy is taken from the orbital that it empties, in the distorted cell with that orbital filled, since r²SCAN would spread it out, and moves with the valence-band top from r²SCAN to HSE06. It isn't known whether the defect can turn positive.", "At a charge of −2, its 8 nearest O (at first 2.33 to 2.74 Å away) move by up to 0.3 Å outwards. At a charge of −1 the defect has the localised hole. 82% of its orbital is on one O. The O's bond to Si, of 1.57 Å, lengthens by 0.09 Å, and its bond to Zn, of 1.98 Å, lengthens by 0.18 Å. The angle between those two bonds opens from 138° to 146°.", "At a charge of +2 it or the atoms near it can rearrange, but the best such structure that was found didn't come out stable: one O atom nearby moves 2.4 Å, into the empty site, and then has 2 O at 1.47 to 1.52 Å.", "These energies put the crystal 10 meV per atom above its competing phases of other formulas, which is within the functional's error, so it is taken as level with them, which narrows the chemical potentials' range or fixes them.", "At a charge of −1 the defect can capture an electron from the conduction-band bottom, which frees 4.31 eV. The atoms then move, by 2.9 amu^½ Å in mass-weighted distance, and give 1.46 eV to phonons, so the emission peaks at 2.85 eV. Of that relaxation, 0.47 eV is the correction for the cell's size, mostly for the ions' polarisation beyond it. The motion and its forces are only those within the cell. By the forces that set off that motion, the phonons' mean energy is 79 meV, and so the Huang–Rhys factor is 19. That makes the band 0.80 eV wide at half its height in the cold, and 0.84 eV at 300 K. The two states' parabolas cross 1.4 eV up, which is the classical barrier to capture without light. Any error in HSE06's gap passes into these energies. Stiff modes rule the phonons' mean energy, so the Huang–Rhys factor is a lower bound. In our tests in GaN, this method's emission peaks were 0.15 to 0.9 eV too low.", "Where this defect's charge is +2 or +1, an atom has left its site, or a carrier lies some way off, so the defect has no clear centre. The size correction's point charge is then put at whichever of several places, among the defect's parts, makes the correction largest. One point charge describes so extended a defect only roughly, so those energies and their levels are less sure.", "With the Fermi level at the valence-band top, Zn on Ca's site and a distant vacancy of Zn together cost 1.1 eV less, so there this vacancy may turn into such a pair. By this method a hole also traps itself in the perfect crystal, by 0.58 eV, so no more than the rest of its depth binds it to the defect.", "These numbers aren't settled, and are only for information. With the Fermi level at the valence-band top, the formation energy came out at 4.64 eV or less at a charge of 0. A bound isn't a run's energy, but that of the next charge with a weakly bound carrier added.", "With the Fermi level at the valence-band top, the formation energy is 5.25 eV at a charge of +1. By these runs that charge is never stable, and in a larger cell the defect may not keep it.", "O₂ is taken as no richer than at 1000 K and 1 bar, and all else is at 0 K. With the Fermi level less than 2.80 eV below the conduction-band bottom its energy is below zero, so it would form until it had pushed the Fermi level back.", "Only the nearest neighbours are listed, so longer bonds may be left out. HSE06 often makes so wide a gap too narrow, by a few tenths of an eV or, in the widest, by over 2 eV, so levels may lie further from one edge or both than is given, and one just inside the true gap may be missed. The edges' error also passes into the formation energies of charged states, and of those with a shallow or localised carrier.", "Separate calculations, on this crystal or similar ones, suggest that, at a charge of +2 or +1, the vacancy may have a lower structure than this search found. So the values that this is estimated to change most aren't given, and others may be off by some tenths of an eV. The other values and notes are for the structures that were found, which may persist behind a barrier that wasn't calculated.", "At one or more charges, the potentials at the distant atoms, on which the correction for the supercell's size is aligned, disagree among themselves. So that correction is unusually uncertain there, and the values that it's likeliest to spoil aren't given."]}, "run_times": {"this_property": ["Our DFT code, r²SCAN single point (20 atoms, 45 k-points): 12 s on 4 vCPUs (AMD EPYC).", "Our DFT code, HSE06 single point with band energies (20 atoms, 30 k-points, bands at 2 k-points): 49 s on 16 vCPUs (AMD EPYC).", "Our DFT code, r²SCAN single point with band energies (20 atoms, 90 k-points, bands at 4 k-points): 29 s on 4 vCPUs (AMD EPYC).", "Our DFT code, r²SCAN DFPT Γ-point phonons, permittivity and Born charges with their ground state (20 atoms, 45 k-points, further k-points of its own for the field's response): 28 s on 16 vCPUs (AMD EPYC).", "pydefect, finite-size charge corrections, 35 runs: 2 to 4 s each on 4 vCPUs (AMD EPYC), summing to 87 s.", "Its runs, timed or not, include those on the perfect crystal, and any on an element, but not those behind its hull of competing phases."]}}